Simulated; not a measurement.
{"formula": "MoI2", "space_group": "Cmce", "property": "relaxed structure and ground state", "method": {"name": "SCAN", "program": "VASP 6.6.1", "in_general": "The crystal is relaxed with density functional theory in VASP, a plane-wave PAW code, using SCAN, a meta-GGA functional, with spin. DFT starts from a learned potential's guess (PET-MAD or PET-OMat) where that lies near the starting structure, and from the starting structure too where the guess goes far. A few collinear magnetic orders are tried wherever a moment survives, and the relaxation keeps the starting symmetry unless such an order lowers it. All this is at 0 K, for perfectly ordered crystals, without zero-point energy, spin–orbit coupling, a Hubbard U or long-range dispersion forces. VASP gives the energies, forces and stresses, and our own optimiser moves the atoms and the cell, with the stress corrected for the finite cutoff.", "caveats": ["Spin–orbit coupling, which is left out, may narrow this gap. In our tests on 207 iodides, pooled over methods from PBE and r²SCAN to hybrids and G₀W₀, it took 0.2 eV off the gap in the median, and up to 0.5."]}, "values": {"volume_Å3_per_atom": 37.27, "density_g_per_cm3": 5.19, "formation_energy_eV_per_atom": -0.42, "band_gap_eV": 1.95, "least_direct_gap_eV": 1.95, "magnetic_order": "none"}, "structure": {"cell": {"a": 16.487, "b": 12.771, "c": 12.745}, "sites": [["Mo", "8d", 0.1135, 0, 0], ["Mo", "8f", 0, 0.0668, 0.1309], ["Mo", "8f", 0, 0.1307, 0.9331], ["I", "8d", 0.286, 0, 0], ["I", "8f", 0, 0.1575, 0.3428], ["I", "16g", 0.1189, 0.0677, 0.7915], ["I", "16g", 0.119, 0.2079, 0.0677]], "relaxed_in": "SCAN", "starting_structure": "a measured one from the Crystallography Open Database", "before_relaxation": {"space_group": "Cmce", "cell": {"a": 15.803, "b": 12.562, "c": 12.562}, "sites": [["Mo", "8d", 0.1193, 0, 0], ["Mo", "8f", 0, 0.0654, 0.1356], ["Mo", "8f", 0, 0.1357, 0.9347], ["I", "8d", 0.2968, 0, 0], ["I", "8f", 0, 0.1505, 0.3492], ["I", "16g", 0.1233, 0.0736, 0.7915], ["I", "16g", 0.1237, 0.2086, 0.0733]]}}, "measured": ["Measured at an unlisted temperature: a = 15.803 Å, b = 12.562 Å and c = 12.562 Å (Zhurnal Neorganicheskoi Khimii 26, 1964, 1981; COD 1529547). The relaxed volume is 7.6% larger. In the measured cell, the relaxed fractional coordinates put every atom within 0.18 Å of its measured place."], "notes_on_the_results": {"notes": ["Relaxed MoI₂: space group Cmce, 36 atoms in the primitive cell, 37.27 Å³ per atom, 5.19 g/cm³", "Neighbours: Mo1, Mo2 and Mo3 have 4 Mo at 2.65 Å and 5 I at 2.78 to 2.94 Å. I1 has 1 Mo at 2.84 Å. I2 has 2 Mo at 2.94 Å (136° apart). I3 and I4 have 3 Mo at 2.78 to 2.80 Å.", "The strongest bonds, judged by their lengths, form layers, and the shortest contact between those is I–I at 4.12 Å.", "DFT ends in this structure both from the starting structure and from a learned potential's guess.", "Formation energy: −0.420 eV per atom, from bcc Mo (space group Im-3m) and solid I₂ (space group Cmce).", "Magnetism: no moments survive from a start with parallel spins.", "Band gap (SCAN): 1.95 eV, direct, at a point near k = (0, 0.48, 0.4). The conduction bands are as low at the zone-boundary point k = (0.5, 0.5, 0.5), to within 0.01 eV. Spin–orbit coupling, which is left out, may narrow this gap. In our tests on 207 iodides, pooled over methods from PBE and r²SCAN to hybrids and G₀W₀, it took 0.2 eV off the gap in the median, and up to 0.5. Here k is in the reciprocal axes of the conventional cell."]}, "run_times": {"this_calculation": ["The learned potential PET-MAD, first guess at the structure, which DFT may not use (36 atoms): 13 s on 4 vCPUs (Intel Xeon).", "VASP, SCAN single point, 2 runs (36 atoms, 4 k-points, spin-polarised, light settings): 9.6 to 15 min each on 16 vCPUs (AMD EPYC).", "The learned potential PET-OMat, finite-difference Hessian to precondition DFT's relaxation, 3 runs (36 atoms): 9 to 12 s each on 4 vCPUs (Intel Xeon), summing to 31 s.", "VASP, SCAN relaxation, 3 runs (36 atoms): from 28 min (4 k-points, 5 steps) to 32 min (4 k-points, 6 steps) on 16 vCPUs (AMD EPYC), summing to 88 min.", "VASP, SCAN single point with band energies (36 atoms, 8 k-points, bands at 83 k-points): 1.7 h on 16 vCPUs (AMD EPYC).", "Together these used 58 vCPU-hours."]}}